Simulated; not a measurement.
{"formula": "AlPS4", "space_group": "P-42c", "property": "point defect", "of": {"defect": "interstitial S"}, "method": {"name": "r²SCAN+rVV10 supercell at one k-point, searched from several starting structures in PBEsol, corrected for its size, and set against HSE06's band edges", "program": "VASP 6.6.1, with our DFT code for the band edges and the permittivity, and pydefect 0.10.1 for the correction", "known_error": "This sort of defect wasn't checked systematically, but donors' levels deeper than 0.1 eV were 0.4 eV from measured ones on average, and anion vacancies' 0.6 eV; formation energies were 0.5 eV off for Schottky and Frenkel pairs, nearly all in halides, and a like calculation of neutral oxygen vacancies was 0.8 eV off."}, "notes": ["Charges from +2 to −2 were calculated, in a supercell of 48 atoms whose images lie 11.4 Å apart. There, at one mean-value k-point, away from Γ, VASP relaxed 16 defect structures with PBEsol, and then, with r²SCAN+rVV10, the best at each charge that the defect held. A relaxation stops, often at its first step in the second functional, once it is predicted to gain under 4 meV more in the first or 8 meV in the second, and that gain is counted. One that runs out of steps may have up to 50 meV left. The size correction (after Kumagai and Oba) uses a static permittivity of 4.8 to 5.8 by axis.", "The remaining notes are on the crystal's structure and ground state.", "The gap in r²SCAN+rVV10 is typically 20 to 30% too narrow, by our tests."], "caution": "Some of these results are doubtful; see the notes after them.", "values": {"host_band_gap_eV": 3.73, "stable_charges": [1, 0, -2], "transition_levels": [{"charges": "+1/0", "above_valence_band_eV": 0.43, "below_conduction_band_eV": 3.3}, {"charges": "0/-2", "above_valence_band_eV": 2.85, "below_conduction_band_eV": 0.88}], "formation_energy_with_fermi_level_at_valence_band_top_eV": {"+2": 0.56, "+1": 0.33, "0": 0.76, "-1": 3.94, "-2": 6.45}, "formation_energy_with_fermi_level_in_mid_gap_eV": 0.76, "growth_for_these_energies": {"favours_the_defect": "most", "chemical_potentials_from_elements_at_0_K_eV": {"S": 0.0}, "in_equilibrium_with": ["elemental S"]}, "opposite_growth": {"chemical_potentials_from_elements_at_0_K_eV": {"S": -0.24}, "in_equilibrium_with": ["solid Al₂S₃ from the Materials Project", "solid Al₄(P₂S₆)₃ from the Materials Project"], "adds_to_formation_energy_eV": 0.24}, "unpaired_electrons": {"+1": 1, "0": 0, "-2": 0}, "capture_of_a_carrier": {"charge_before": -2, "captures": "hole", "zero_phonon_line_eV": 2.5, "relaxation_energy_eV": 0.6, "mean_phonon_energy_meV": 34, "huang_rhys_factor": 17.7, "classical_barrier_to_nonradiative_capture_eV": 1.52, "emission_peak_if_radiative_eV": 1.91, "emission_width_at_300_K_eV": 0.44}}, "structure": {"cell": {"a": 5.678, "c": 8.967}, "sites": [["Al", "2a", 0, 0, 0.25], ["P", "2b", 0.5, 0, 0.25], ["S", "8n", 0.2042, 0.2764, 0.6235]], "relaxed_in": "r²SCAN+rVV10", "starting_structure": "a calculated one from the Materials Project"}, "ground_state": {"method": "r²SCAN+rVV10", "program": "our DFT code", "energy_above_hull_meV_per_atom": 0, "magnetic_order": "none"}, "notes_on_the_results": {"notes": ["Aligned by the mean electrostatic potential, HSE06's valence-band top lies 0.45 eV below r²SCAN+rVV10's, and its conduction-band bottom 0.34 eV above r²SCAN+rVV10's, whose gap is 2.94 eV with the supercell's settings. Unless it is said below, a deep level stays put while those edges move, so its depth changes by that edge's shift.", "The level (0/−2) takes more than one electron at once (negative U), and there the charge −1 lies 0.34 eV higher.", "At a charge of −2, it has 2 Al at 2.22 Å, and 2 S atoms have moved 0.8 to 1.0 Å away from it. At a charge of 0, it has 1 S at 2.05 Å and 1 Al at 2.22 Å, and one S atom has moved 0.8 Å away from it. At a charge of +1, with one unpaired electron and 62% of the atoms' spin on two S, it has 1 S at 1.99 Å and 1 Al at 2.30 Å.", "At a charge of +2 it or the atoms near it can rearrange, but the best such structure that was found misses being stable by 0.23 eV where it comes nearest: it has 2 S at 2.00 to 2.16 Å, and one Al atom has moved 1.3 Å away from it.", "At a charge of −2 the defect can capture a hole from the valence-band top, which frees 2.50 eV. The atoms then move, by 3.2 amu^½ Å in mass-weighted distance, and give 0.60 eV to phonons, so the emission peaks at 1.91 eV. Of that relaxation, 0.08 eV is the correction for the cell's size, mostly for the ions' polarisation beyond it. The motion and its forces are only those within the cell. By the forces that set off that motion, the phonons' mean energy is 34 meV, and so the Huang–Rhys factor is 18. That makes the band 0.34 eV wide at half its height in the cold, and 0.44 eV at 300 K. The two states' parabolas cross 1.5 eV up, which is the classical barrier to capture without light. Any error in HSE06's gap passes into these energies. This capture is at the level (−1/−2), 2.50 eV above the valence-band top and 1.22 eV below the conduction-band bottom. That isn't among the levels above, since the state at a charge of −1 misses being stable by 0.34 eV where it comes nearest. In that state, with one unpaired electron and 73% of the atoms' spin on two S, it has 2 Al at 2.31 to 2.35 Å and 1 S at 2.80 Å, and 2 S atoms have moved 0.7 to 0.8 Å away from it. Stiff modes rule the phonons' mean energy, so the Huang–Rhys factor is a lower bound. In our tests in GaN, this method's emission peaks were 0.15 to 0.9 eV too low.", "At a charge of +2 and −2 at least one starting structure didn't settle, or rearranged the whole cell, and is left out.", "With the Fermi level less than 0.50 eV below the conduction-band bottom its energy is below zero, so it would form until it had pushed the Fermi level back.", "The level (+1/0) lies inside r²SCAN's own valence band, and would leave the gap if it moved with that edge to HSE06's. Each charge's spin was chosen in PBEsol, at a k-point that splits degenerate levels, so a higher one may be the true one. Only its likeliest places were calculated, so a lower one may have been missed. Only the nearest neighbours are listed, so longer bonds may be left out. HSE06 often makes so wide a gap too narrow, by a few tenths of an eV or, in the widest, by over 2 eV, so levels may lie further from one edge or both than is given, and one just inside the true gap may be missed. The edges' error also passes into the formation energies of charged states, and of those with a shallow or localised carrier."]}, "run_times": {"this_property": ["Our DFT code, r²SCAN single point, 2 runs (12 atoms): 7 s (36 k-points) and 13 s (150 k-points) on 4 vCPUs (AMD EPYC).", "Our DFT code, r²SCAN single point with band energies, 4 runs (12 atoms): from 8 s (64 k-points, bands at 4 k-points) to 15 s (36 k-points, bands at 44 k-points) on 4 vCPUs (AMD EPYC), summing to 43 s.", "Our DFT code, HSE06 single point with band energies (12 atoms, 32 k-points, bands at 2 k-points): 41 s on 16 vCPUs (AMD EPYC).", "Our DFT code, r²SCAN DFPT Γ-point phonons, permittivity and Born charges with their ground state (12 atoms, 36 k-points, further k-points of its own for the field's response): 16 s on 16 vCPUs (AMD EPYC).", "pydefect, finite-size charge corrections, 17 runs: 2 to 4 s each on 4 vCPUs, summing to 53 s.", "Its runs, timed or not, include those on the perfect crystal, and any on an element, but not those behind its hull of competing phases."]}}